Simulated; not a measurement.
{"material": "amorphous Ca₀.₉Hf₀.₁O₁.₁ on GaN", "family": "amorphous insulators on GaN and silicon carbide", "design": {"channel": "GaN", "host": "Ca", "guest": "Hf", "share": 0.1, "nitrogen": 0}, "what": "one cell of amorphous Ca₀.₉Hf₀.₁O₁.₁", "formula": "Ca47Hf5O57", "method": "Quenched from the melt with the learned potential PET-MAD, which also gave the vibrations, and relaxed with its cell in r²SCAN (our DFT code). The gap with vibrations is from one snapshot, so its difference from the gap at rest is noisy. A gap is at Γ. It passes over one filled level for every 20 anions, and up to as many empty ones that are spread over fewer than ten atoms. Our DFT code is version 0.2.0, and VASP is version 6.6.1, in our patched build r10. PET-MAD gives forces in two ways, as the gradient of its energy and by a quicker direct prediction, which needn't agree with it. This cell was quenched with the gradient, and the glasses in the method's own check against measurements with the direct forces. The optical permittivity is from r²SCAN in VASP.", "check_against_measurements": {"summary": "Barriers for holes were compared with 18 photoemission values from three groups, mostly of simple oxides on GaN. A change of insulator within one group's values was 0.63 eV off, against 1.03 eV for predicting no change, but among the metal oxides alone it was hardly better than predicting no change. Barriers for electrons failed the same check (1.6 eV off, no better than no change), and oxynitrides, the interface's own dipole and the other properties are unchecked.", "properties": {"barrier for holes": {"bar": "missed, with an error in a change of 0.63 eV, where 0.5 was allowed and predicting no change gives 1.03", "least_change_taken_as_resolved": "0.65 eV"}}, "failed": {"barrier for electrons": "an error in a change of 1.63 eV, against a bar of 0.50 and 1.60 for predicting no change"}}, "known_limit": "Against 12 measured cases on GaN and SiC, ten of this method's conduction edges were within about 0.8 eV, as often high as low. MgO's was about 3 eV too low, and that of an oxide of Al and Ti 1.5 eV too high. So a change in the barrier for electrons between insulators was no better than predicting none.", "caveats": ["By our own rule, a cell is partly crystallised if its cations' strongest Bragg peak is over half a perfect crystal's. Glassy ones have 0.15 to 0.4 of it, and some lie between.", "The hybrid's gaps of these glasses can miss those of real films by about 2 eV either way. Silica's is 9.9 eV against a measured 8.9 (Afanas'ev and Stesmans, 2000), and MgO's barriers on GaN are 2.3 eV for holes and 0.1 for electrons, against a measured 1.2 and 2.8 (Supardan and colleagues, 2019)."], "quench_ps": 13.8, "partly_crystallised": false, "density_g_cm3": 3.658, "optical_permittivity_zz": 3.415, "gap_ev": {"r2scan": 3.637, "hse06": 4.557, "dielectric_dependent_pbe0": 5.657, "dielectric_dependent_pbe0_with_vibrations": 5.552}, "cations": {"Ca": {"anions_around": 5.255, "median_bond_angstrom": 2.35}, "Hf": {"anions_around": 5.2, "median_bond_angstrom": 2.045}}, "largest_force_left_ev_angstrom": 0.037, "structure_from_learned_potential": {"lattice_angstrom": [[11.885, 0.0, 0.0], [0.0, 11.885, 0.0], [0.0, 0.0, 11.885]], "sites_fractional": [["Ca", 0.0867, 0.45, 0.2733], ["Ca", 0.7418, 0.3384, 0.6694], ["Ca", 0.2091, 0.2759, 0.6693], ["O", 0.1291, 0.1286, 0.5686], ["O", 0.4157, 0.5033, 0.7808], ["Hf", 0.2403, 0.0055, 0.6142], ["Ca", 0.6412, 0.3365, 0.0463], ["O", 0.5643, 0.2811, 0.7223], ["O", 0.3168, 0.3436, 0.5344], ["Ca", 0.7001, 0.6087, 0.6408], ["O", 0.0428, 0.3662, 0.6591], ["O", 0.2561, 0.6548, 0.9266], ["Ca", 0.1328, 0.7488, 0.7917], ["O", 0.6272, 0.3542, 0.2415], ["Ca", 0.4145, 0.9704, 0.8201], ["Ca", 0.503, 0.6752, 0.4123], ["O", 0.8425, 0.2327, 0.5574], ["Hf", 0.8571, 0.8113, 0.5587], ["Ca", 0.3844, 0.699, 0.7223], ["Ca", 0.9646, 0.1555, 0.6772], ["Ca", 0.2496, 0.5156, 0.488], ["O", 0.845, 0.6435, 0.5292], ["O", 0.1266, 0.0066, 0.2882], ["O", 0.1047, 0.1761, 0.0538], ["O", 0.3199, 0.1189, 0.727], ["O", 0.0664, 0.5472, 0.4328], ["O", 0.6629, 0.45, 0.5344], ["Ca", 0.6976, 0.6473, 0.1241], ["O", 0.5732, 0.0014, 0.714], ["Ca", 0.0773, 0.6332, 0.0232], ["O", 0.2989, 0.6841, 0.3814], ["O", 0.7552, 0.4882, 0.0349], ["O", 0.7471, 0.7932, 0.689], ["O", 0.3539, 0.1963, 0.2403], ["Ca", 0.677, 0.1316, 0.8162], ["Ca", 0.2998, 0.8913, 0.3649], ["Ca", 0.4838, 0.1508, 0.611], ["O", 0.0429, 0.053, 0.819], ["O", 0.5895, 0.1607, 0.9748], ["O", 0.9084, 0.7141, 0.1533], ["O", 0.987, 0.787, 0.9308], ["Ca", 0.8471, 0.5895, 0.8974], ["O", 0.4885, 0.8649, 0.3944], ["Ca", 0.4329, 0.3245, 0.8582], ["Ca", 0.9281, 0.9067, 0.7831], ["O", 0.4592, 0.4009, 0.0317], ["O", 0.2113, 0.6197, 0.6456], ["O", 0.8589, 0.0756, 0.3515], ["O", 0.6784, 0.6229, 0.3157], ["Ca", 0.1158, 0.7287, 0.5073], ["Ca", 0.7595, 0.0721, 0.5173], ["O", 0.9993, 0.7652, 0.6583], ["Ca", 0.4774, 0.0659, 0.3543], ["Ca", 0.8673, 0.3936, 0.1459], ["Ca", 0.0453, 0.8458, 0.2239], ["O", 0.8225, 0.2113, 0.1217], ["O", 0.2783, 0.8758, 0.7236], ["Ca", 0.2193, 0.5067, 0.8028], ["Ca", 0.7225, 0.0523, 0.0779], ["O", 0.5984, 0.1517, 0.4592], ["Ca", 0.2325, 0.0676, 0.1527], ["O", 0.0392, 0.4533, 0.09], ["O", 0.6006, 0.055, 0.2145], ["Ca", 0.937, 0.117, 0.9629], ["Ca", 0.5784, 0.868, 0.5692], ["O", 0.2645, 0.4786, 0.2137], ["O", 0.4439, 0.6837, 0.1437], ["O", 0.4866, 0.4873, 0.3854], ["Ca", 0.6507, 0.8422, 0.8436], ["Ca", 0.1984, 0.1241, 0.8875], ["O", 0.0738, 0.2777, 0.3341], ["O", 0.8398, 0.4386, 0.3331], ["Ca", 0.887, 0.6292, 0.3508], ["O", 0.8477, 0.2267, 0.8219], ["O", 0.7433, 0.7263, 0.954], ["Hf", 0.8561, 0.832, 0.0335], ["Ca", 0.4831, 0.4341, 0.5967], ["Ca", 0.1905, 0.3461, 0.0543], ["Ca", 0.9828, 0.5619, 0.6464], ["Ca", 0.5374, 0.8596, 0.2128], ["Ca", 0.235, 0.205, 0.4049], ["Ca", 0.4335, 0.3754, 0.2325], ["O", 0.9219, 0.9644, 0.1248], ["O", 0.3494, 0.0518, 0.496], ["O", 0.173, 0.8997, 0.5037], ["Ca", 0.9564, 0.3466, 0.4714], ["Ca", 0.0216, 0.0069, 0.4502], ["O", 0.3711, 0.9377, 0.1895], ["O", 0.9031, 0.9786, 0.6069], ["Ca", 0.3301, 0.8259, 0.0239], ["O", 0.4684, 0.7897, 0.8842], ["O", 0.823, 0.4942, 0.7415], ["O", 0.7939, 0.9659, 0.9172], ["Hf", 0.6635, 0.465, 0.3668], ["Ca", 0.4393, 0.5875, 0.9578], ["Ca", 0.9841, 0.1385, 0.2214], ["O", 0.5228, 0.6811, 0.5966], ["O", 0.0372, 0.5589, 0.844], ["Hf", 0.3031, 0.6399, 0.2224], ["Ca", 0.7117, 0.1923, 0.3014], ["O", 0.9556, 0.8158, 0.3985], ["O", 0.7314, 0.882, 0.4671], ["Ca", 0.9653, 0.3798, 0.8289], ["Ca", 0.8018, 0.9057, 0.2971], ["Ca", 0.4593, 0.104, 0.0946], ["O", 0.2287, 0.3221, 0.8665], ["O", 0.3245, 0.021, 0.9793], ["O", 0.1874, 0.7353, 0.1563], ["O", 0.7101, 0.8511, 0.138]]}, "structure_after_r2scan": {"lattice_angstrom": [[11.88, 0.035, 0.035], [0.035, 11.829, 0.07], [0.035, 0.07, 11.912]], "sites_fractional": [["Ca", 0.0865, 0.4505, 0.273], ["Ca", 0.742, 0.3397, 0.67], ["Ca", 0.2081, 0.2745, 0.6699], ["O", 0.1287, 0.129, 0.5675], ["O", 0.417, 0.5029, 0.7817], ["Hf", 0.2399, 0.0052, 0.6137], ["Ca", 0.6422, 0.3364, 0.0463], ["O", 0.5638, 0.2818, 0.7206], ["O", 0.3179, 0.3424, 0.5363], ["Ca", 0.7002, 0.6091, 0.6406], ["O", 0.0406, 0.3638, 0.6599], ["O", 0.2572, 0.6535, 0.9251], ["Ca", 0.1324, 0.7466, 0.7904], ["O", 0.6267, 0.3566, 0.24], ["Ca", 0.4136, 0.9698, 0.8183], ["Ca", 0.5017, 0.6758, 0.4139], ["O", 0.8413, 0.2335, 0.5576], ["Hf", 0.8575, 0.8117, 0.5593], ["Ca", 0.384, 0.698, 0.7235], ["Ca", 0.9641, 0.1564, 0.6763], ["Ca", 0.2493, 0.5146, 0.4884], ["O", 0.846, 0.6435, 0.5307], ["O", 0.1259, 0.0052, 0.2876], ["O", 0.1044, 0.1743, 0.0535], ["O", 0.3186, 0.1179, 0.7257], ["O", 0.0651, 0.5452, 0.4337], ["O", 0.6627, 0.4517, 0.5342], ["Ca", 0.6973, 0.648, 0.1239], ["O", 0.5731, 0.0022, 0.7131], ["Ca", 0.0783, 0.6321, 0.0229], ["O", 0.2983, 0.6851, 0.3812], ["O", 0.7551, 0.4891, 0.0326], ["O", 0.7463, 0.7927, 0.6891], ["O", 0.3523, 0.1965, 0.2391], ["Ca", 0.6764, 0.1316, 0.8157], ["Ca", 0.3003, 0.8917, 0.3663], ["Ca", 0.4828, 0.1524, 0.6099], ["O", 0.0435, 0.0534, 0.8181], ["O", 0.5897, 0.1607, 0.9742], ["O", 0.9093, 0.713, 0.154], ["O", 0.9878, 0.7873, 0.9305], ["Ca", 0.8476, 0.5914, 0.8961], ["O", 0.4888, 0.8658, 0.3954], ["Ca", 0.4341, 0.3234, 0.8586], ["Ca", 0.9279, 0.9071, 0.7826], ["O", 0.4592, 0.3998, 0.0318], ["O", 0.2114, 0.6178, 0.6454], ["O", 0.8587, 0.0767, 0.3512], ["O", 0.6769, 0.6247, 0.3165], ["Ca", 0.1155, 0.7279, 0.507], ["Ca", 0.7596, 0.0732, 0.5173], ["O", 0.9992, 0.7642, 0.6584], ["Ca", 0.4775, 0.0678, 0.3538], ["Ca", 0.8671, 0.3952, 0.1455], ["Ca", 0.0452, 0.8453, 0.2234], ["O", 0.8216, 0.2128, 0.1207], ["O", 0.2789, 0.8745, 0.7239], ["Ca", 0.2201, 0.5052, 0.8042], ["Ca", 0.7226, 0.053, 0.0779], ["O", 0.598, 0.1519, 0.4581], ["Ca", 0.2328, 0.0663, 0.1533], ["O", 0.0399, 0.4516, 0.0903], ["O", 0.6016, 0.0569, 0.2152], ["Ca", 0.937, 0.1156, 0.9627], ["Ca", 0.5786, 0.8684, 0.5693], ["O", 0.2646, 0.4789, 0.2155], ["O", 0.4443, 0.6833, 0.1444], ["O", 0.4852, 0.4875, 0.3849], ["Ca", 0.6515, 0.843, 0.8432], ["Ca", 0.1984, 0.1228, 0.8878], ["O", 0.0732, 0.277, 0.334], ["O", 0.8379, 0.4377, 0.3328], ["Ca", 0.8858, 0.6289, 0.3529], ["O", 0.8466, 0.2265, 0.8216], ["O", 0.7448, 0.728, 0.955], ["Hf", 0.8569, 0.8323, 0.0338], ["Ca", 0.4833, 0.4345, 0.5989], ["Ca", 0.1911, 0.3434, 0.0551], ["Ca", 0.9835, 0.5605, 0.6475], ["Ca", 0.5391, 0.8603, 0.215], ["Ca", 0.2351, 0.2062, 0.4052], ["Ca", 0.4332, 0.3754, 0.2315], ["O", 0.9214, 0.9655, 0.1241], ["O", 0.3488, 0.0523, 0.4951], ["O", 0.1734, 0.8991, 0.5049], ["Ca", 0.9559, 0.3477, 0.471], ["Ca", 0.0223, 0.0073, 0.4499], ["O", 0.3729, 0.938, 0.1897], ["O", 0.9035, 0.9793, 0.6065], ["Ca", 0.3322, 0.8252, 0.0241], ["O", 0.4698, 0.7891, 0.8843], ["O", 0.8224, 0.4949, 0.7423], ["O", 0.7943, 0.9669, 0.9166], ["Hf", 0.6611, 0.4656, 0.3667], ["Ca", 0.4393, 0.586, 0.9576], ["Ca", 0.9838, 0.1388, 0.22], ["O", 0.5221, 0.6812, 0.5973], ["O", 0.0379, 0.5583, 0.8437], ["Hf", 0.304, 0.6397, 0.2234], ["Ca", 0.7121, 0.1943, 0.3004], ["O", 0.956, 0.8165, 0.3988], ["O", 0.7322, 0.8833, 0.4678], ["Ca", 0.9636, 0.3789, 0.8299], ["Ca", 0.8011, 0.9075, 0.2977], ["Ca", 0.4587, 0.1037, 0.0941], ["O", 0.2306, 0.3202, 0.8669], ["O", 0.3259, 0.0204, 0.9787], ["O", 0.1884, 0.7345, 0.1554], ["O", 0.7105, 0.8518, 0.1377]]}, "run_times": ["r²SCAN and HSE06 on the channel's crystal in our DFT code (4 atoms): 11 s on 16 vCPUs (Intel Xeon).", "melt and quench of the insulator on the channel with PET-MAD, 10 runs (292 atoms): 1,151 to 2,296 s each on 16 vCPUs (AMD EPYC).", "r²SCAN relaxation of the stack in our DFT code, 10 runs (382 atoms): 377 to 1,140 s each on 16 vCPUs (AMD EPYC, Intel Xeon).", "melt, quench and vibrations of the glass with PET-MAD, on its energy's gradient, 6 runs (109 atoms): 3,673 to 3,803 s each on 4 vCPUs (AMD EPYC).", "r²SCAN relaxation of the glass in our DFT code, 6 runs (109 atoms): 80 to 2,000 s each on 16 vCPUs (AMD EPYC, Intel Xeon).", "levels of the glass in our DFT code, once with HSE06 and twice with dielectric-dependent PBE0, 6 runs (109 atoms): 350 to 1,003 s each on 16 vCPUs (AMD EPYC, Intel Xeon)."]}